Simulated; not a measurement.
{"formula": "Ba2InRuO6", "space_group": "P-3m1", "property": "infrared spectrum", "method": {"name": "r²SCAN, from the harmonic vibrations at Γ and the Born charges, with those charges from Berry phases, and with the electronic permittivity in PBEsol+U (U = 3.5 eV on Ru)", "program": "dft", "known_error": "In our tests of r²SCAN on 200 measured infrared and Raman lines of 41 crystals, half of the frequencies were within 1.6% and nine in ten within 7%, soft ones worst, but no intensity was compared with a measurement; none of those tests was on a magnet."}, "notes": ["By symmetry, the optical modes are 11A1g + 14Eg, seen in Raman spectra alone; 12A2u + 15Eu, seen in infrared spectra alone; and 3A1u + 3A2g, seen in neither.", "Only a few kinds of bond are examined in naming a mode's motion, so it may also stretch others.", "The magnetic order has less symmetry than the atoms, and the modes are averaged over its domains, so any splitting that it causes is left out.", "The lines are at their harmonic, transverse frequencies, and a negative one is imaginary. Stability away from Γ wasn't calculated. Intensities are areas, averaged over directions and for a mole of the formula as it's written. A relative one has the largest as 100, and is null where symmetry forbids the line. Brackets give the direction of the field that is absorbed. Only the main shares of the kinetic energy are given.", "The remaining notes are on the crystal's structure and ground state.", "A real form can lie above another if it is made at high pressure or temperature. DFT can also misrank two forms, as r²SCAN puts rutile above anatase, and hcp Co above bcc.", "r²SCAN can choose the wrong magnetic order, or give one to a crystal that really has none."], "caution": "Some of these results are doubtful; see the notes after them.", "structure": {"cell": {"a": 5.862, "c": 14.509}, "sites": [["Ba", "2c", 0, 0, 0.2473], ["Ba", "2d", "1/3", "2/3", 0.0946], ["Ba", "2d", "1/3", "2/3", 0.4019], ["In", "1a", 0, 0, 0], ["In", "2d", "1/3", "2/3", 0.6514], ["Ru", "1b", 0, 0, 0.5], ["Ru", "2d", "1/3", "2/3", 0.8431], ["O", "6i", 0.1561, 0.8439, 0.5778], ["O", "6i", 0.1728, 0.8272, 0.9155], ["O", "6i", 0.513, 0.487, 0.2427]], "relaxed_in": "r²SCAN", "starting_structure": "a measured one from the Crystallography Open Database"}, "values": {"infrared_active_lines": 27, "strongest_line_cm-1": null, "as_calculated_for_the_unstable_structure": {"strongest_line_cm-1": 579, "its_intensity_km_per_mol": 2002, "total_intensity_km_per_mol": 11016, "highest_polar_longitudinal_frequency_cm-1": 768, "lines": [{"frequency_cm-1": -79, "symmetry": "Eg", "relative_intensity": null, "raman_active": true, "kinetic_energy": "O 94%"}, {"frequency_cm-1": -73, "symmetry": "A2g", "relative_intensity": null, "raman_active": false, "kinetic_energy": "O 100%"}, {"frequency_cm-1": 52, "symmetry": "Eu (⊥ c)", "relative_intensity": 1, "raman_active": false, "kinetic_energy": "Ba 43%, In 20%, O 19%"}, {"frequency_cm-1": 62, "symmetry": "Eg", "relative_intensity": null, "raman_active": true, "kinetic_energy": "Ba 65%, O 20%"}, {"frequency_cm-1": 67, "symmetry": "A2u (∥ c)", "relative_intensity": 5, "raman_active": false, "kinetic_energy": "Ba 84%"}, {"frequency_cm-1": 69, "symmetry": "A1g", "relative_intensity": null, "raman_active": true, "kinetic_energy": "Ba 94%"}, {"frequency_cm-1": 82, "symmetry": "Eg", "relative_intensity": null, "raman_active": true, "kinetic_energy": "Ba 60%, O 32%"}, {"frequency_cm-1": 83, "symmetry": "A1g", "relative_intensity": null, "raman_active": true, "kinetic_energy": "Ba 98%"}, {"frequency_cm-1": 93, "symmetry": "A2g", "relative_intensity": null, "raman_active": false, "kinetic_energy": "O 100%"}, {"frequency_cm-1": 95, "symmetry": "A2u (∥ c)", "relative_intensity": 4, "raman_active": false, "kinetic_energy": "Ba 77%"}, {"frequency_cm-1": 99, "symmetry": "Eu (⊥ c)", "relative_intensity": 1, "raman_active": false, "kinetic_energy": "Ba 93%"}, {"frequency_cm-1": 101, "symmetry": "A2u (∥ c)", "relative_intensity": 4, "raman_active": false, "kinetic_energy": "Ba 85%"}, {"frequency_cm-1": 104, "symmetry": "Eg", "relative_intensity": null, "raman_active": true, "kinetic_energy": "Ba 81%, O 17%"}, {"frequency_cm-1": 105, "symmetry": "A1g", "relative_intensity": null, "raman_active": true, "kinetic_energy": "Ba 99%"}, {"frequency_cm-1": 109, "symmetry": "Eu (⊥ c)", "relative_intensity": 14, "raman_active": false, "kinetic_energy": "Ba 52%, O 21%"}, {"frequency_cm-1": 109, "symmetry": "Eg", "relative_intensity": null, "raman_active": true, "kinetic_energy": "Ba 75%, O 25%"}, {"frequency_cm-1": 116, "symmetry": "Eu (⊥ c)", "relative_intensity": 23, "raman_active": false, "kinetic_energy": "Ba 59%, O 25%"}, {"frequency_cm-1": 130, "symmetry": "A1u", "relative_intensity": null, "raman_active": false, "kinetic_energy": "O 100%"}, {"frequency_cm-1": 146, "symmetry": "A1g", "relative_intensity": null, "raman_active": true, "kinetic_energy": "In 45%, Ru 34%, O 17%"}, {"frequency_cm-1": 156, "symmetry": "Eg", "relative_intensity": null, "raman_active": true, "kinetic_energy": "O 37%, In 36%"}, {"frequency_cm-1": 159, "symmetry": "A2u (∥ c)", "relative_intensity": 2, "raman_active": false, "kinetic_energy": "In 45%, Ru 31%, O 23%"}, {"frequency_cm-1": 171, "symmetry": "Eu (⊥ c)", "relative_intensity": 7, "raman_active": false, "kinetic_energy": "O 82%"}, {"frequency_cm-1": 194, "symmetry": "Eg", "relative_intensity": null, "raman_active": true, "kinetic_energy": "In 48%, Ru 25%, O 24%"}, {"frequency_cm-1": 195, "symmetry": "Eu (⊥ c)", "relative_intensity": 1, "raman_active": false, "kinetic_energy": "In 57%, O 37%"}, {"frequency_cm-1": 205, "symmetry": "A1u", "relative_intensity": null, "raman_active": false, "kinetic_energy": "O 100%"}, {"frequency_cm-1": 212, "symmetry": "Eu (⊥ c)", "relative_intensity": 27, "raman_active": false, "kinetic_energy": "In 46%, O 45%"}, {"frequency_cm-1": 218, "symmetry": "A2u (∥ c)", "relative_intensity": 26, "raman_active": false, "kinetic_energy": "In 58%, O 35%"}, {"frequency_cm-1": 220, "symmetry": "A2g", "relative_intensity": null, "raman_active": false, "kinetic_energy": "O 100%"}, {"frequency_cm-1": 227, "symmetry": "Eu (⊥ c)", "relative_intensity": 5, "raman_active": false, "kinetic_energy": "O 78%"}, {"frequency_cm-1": 232, "symmetry": "A1u", "relative_intensity": null, "raman_active": false, "kinetic_energy": "O 100%"}, {"frequency_cm-1": 241, "symmetry": "A2u (∥ c)", "relative_intensity": 21, "raman_active": false, "kinetic_energy": "In 42%, Ru 32%, O 23%"}, {"frequency_cm-1": 264, "symmetry": "A1g", "relative_intensity": null, "raman_active": true, "kinetic_energy": "In 41%, Ru 35%, O 23%"}, {"frequency_cm-1": 270, "symmetry": "Eu (⊥ c)", "relative_intensity": 7, "raman_active": false, "kinetic_energy": "O 92%"}, {"frequency_cm-1": 308, "symmetry": "Eg", "relative_intensity": null, "raman_active": true, "kinetic_energy": "O 97%"}, {"frequency_cm-1": 321, "symmetry": "Eg", "relative_intensity": null, "raman_active": true, "kinetic_energy": "O 98%"}, {"frequency_cm-1": 327, "symmetry": "Eu (⊥ c)", "relative_intensity": 33, "raman_active": false, "kinetic_energy": "Ru 58%, O 37%"}, {"frequency_cm-1": 335, "symmetry": "A2u (∥ c)", "relative_intensity": 15, "raman_active": false, "kinetic_energy": "Ru 50%, O 40%"}, {"frequency_cm-1": 338, "symmetry": "A1g", "relative_intensity": null, "raman_active": true, "kinetic_energy": "O 97%"}, {"frequency_cm-1": 356, "symmetry": "Eg", "relative_intensity": null, "raman_active": true, "kinetic_energy": "O 76%, Ru 22%"}, {"frequency_cm-1": 356, "symmetry": "Eu (⊥ c)", "relative_intensity": 30, "raman_active": false, "kinetic_energy": "O 72%, Ru 23%"}, {"frequency_cm-1": 357, "symmetry": "A1g", "relative_intensity": null, "raman_active": true, "kinetic_energy": "O 84%"}, {"frequency_cm-1": 370, "symmetry": "A2u (∥ c)", "relative_intensity": 2, "raman_active": false, "kinetic_energy": "O 75%, Ru 24%"}, {"frequency_cm-1": 378, "symmetry": "Eu (⊥ c)", "relative_intensity": 2, "raman_active": false, "kinetic_energy": "O 96%"}, {"frequency_cm-1": 382, "symmetry": "Eg", "relative_intensity": null, "raman_active": true, "kinetic_energy": "O 99%"}, {"frequency_cm-1": 467, "symmetry": "Eg", "relative_intensity": null, "raman_active": true, "kinetic_energy": "O 89%", "motion": "stretches Ru–O"}, {"frequency_cm-1": 468, "symmetry": "Eu (⊥ c)", "relative_intensity": 47, "raman_active": false, "kinetic_energy": "O 90%", "motion": "stretches Ru–O"}, {"frequency_cm-1": 468, "symmetry": "A2u (∥ c)", "relative_intensity": 65, "raman_active": false, "kinetic_energy": "O 86%"}, {"frequency_cm-1": 531, "symmetry": "Eg", "relative_intensity": null, "raman_active": true, "kinetic_energy": "O 95%", "motion": "stretches Ru–O"}, {"frequency_cm-1": 537, "symmetry": "A1g", "relative_intensity": null, "raman_active": true, "kinetic_energy": "O 92%"}, {"frequency_cm-1": 569, "symmetry": "A2u (∥ c)", "relative_intensity": 13, "raman_active": false, "kinetic_energy": "O 93%", "motion": "stretches Ru–O"}, {"frequency_cm-1": 579, "symmetry": "Eu (⊥ c)", "relative_intensity": 100, "raman_active": false, "kinetic_energy": "O 93%", "motion": "stretches Ru–O"}, {"frequency_cm-1": 602, "symmetry": "A1g", "relative_intensity": null, "raman_active": true, "kinetic_energy": "O 89%", "motion": "stretches Ru–O"}, {"frequency_cm-1": 610, "symmetry": "Eu (⊥ c)", "relative_intensity": 63, "raman_active": false, "kinetic_energy": "O 94%", "motion": "stretches Ru–O"}, {"frequency_cm-1": 614, "symmetry": "Eg", "relative_intensity": null, "raman_active": true, "kinetic_energy": "O 99%", "motion": "stretches Ru–O"}, {"frequency_cm-1": 700, "symmetry": "A2u (∥ c)", "relative_intensity": 28, "raman_active": false, "kinetic_energy": "O 97%", "motion": "stretches Ru–O"}, {"frequency_cm-1": 758, "symmetry": "A2u (∥ c)", "relative_intensity": 4, "raman_active": false, "kinetic_energy": "O 91%", "motion": "stretches Ru–O"}, {"frequency_cm-1": 773, "symmetry": "A1g", "relative_intensity": null, "raman_active": true, "kinetic_energy": "O 96%", "motion": "stretches Ru–O"}, {"frequency_cm-1": 796, "symmetry": "A1g", "relative_intensity": null, "raman_active": true, "kinetic_energy": "O 99%", "motion": "stretches Ru–O"}]}}, "ground_state": {"method": "r²SCAN", "program": "dft", "energy_above_hull_meV_per_atom": 29, "magnetic_order": "antiferromagnetic"}, "notes_on_the_results": {"notes": ["HSE06 gave no electronic permittivity. One of its runs stopped before its end. So PBEsol stood in for HSE06, with a U of 3.5 eV on Ru. In our tests PBEsol+U's value was 8 to 34% above HSE06's in seven magnets, and 81% in one with a narrow gap, so it doesn't compare well with another crystal's in HSE06.", "No line or strength counts as a value, since the structure is unstable.", "The Born charges, as means over directions and each element's atoms, are 2.83 for Ba, 4.20 for In, 5.77 for Ru and −2.61 for O. A line's dipole needn't follow from the mean Born charges, since their principal values run from 3.35 to 4.97 for In and from −5.03 to −1.66 for O.", "An imaginary frequency means that in r²SCAN the crystal would distort along that vibration. Moving the atoms along the vibration at 79i cm⁻¹ would lower the space group to C2/m, or further, depending on how its components are combined.", "The remaining notes are on the crystal's structure and ground state.", "The crystal lies 29 meV per atom above another structure of this formula, one from Alexandria in space group Fm-3m.", "Without a U, the gap in r²SCAN of a compound with moments on an open d shell can be several times too narrow.", "The ground state leaves out spin–orbit coupling, which is strong on Ru, and can change or remove the moments, and with them the order and any gap."]}, "run_times": {"this_property": ["r²SCAN finite-difference Γ-point phonons with their ground state (60 atoms, 30 k-points, spin-polarised): 5.2 h on 16 vCPUs (AMD EPYC).", "r²SCAN single point with Berry-phase polarisation, 55 runs (60 atoms, 84 k-points, spin-polarised): 13 to 45 min each on 16 vCPUs (AMD EPYC), summing to 28 h.", "HSE06 single point (60 atoms, 12 k-points, spin-polarised): 2.5 min on 16 vCPUs (AMD EPYC).", "HSE06 DFPT permittivity and Born charges with their ground state, unfinished (60 atoms, 12 k-points, spin-polarised): 12 h on 32 vCPUs (AMD EPYC).", "PBEsol+U single point, 2 runs (60 atoms, spin-polarised): 17 s (12 k-points) and 44 s (48 k-points) on 16 vCPUs (AMD EPYC).", "PBEsol+U single point with band energies, 3 runs (60 atoms, 48 k-points, spin-polarised): from 74 s (bands at 10 k-points) to 91 s (bands at 43 k-points) on 16 vCPUs (AMD EPYC), summing to 4.1 min.", "PBEsol+U DFPT permittivity and Born charges with their ground state (60 atoms, 30 k-points, 48-point k-mesh for the field's response in a reduced basis, spin-polarised): 38 min on 32 vCPUs (Intel Xeon).", "Together these used 956 vCPU-hours."]}}